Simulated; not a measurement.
{"formula": "Cs3MgH5", "space_group": "I4/mcm", "property": "relaxed structure and formation energy", "method": {"name": "r²SCAN", "program": "dft", "known_error": "On compounds other than oxides and halides in our tests, it missed measured formation enthalpies by 0.06 eV per atom and volumes by 1.6% on average. Its competing phases and elements may have used one too. Put on one zero, their energies agreed within 0.13 meV per atom in nine of ten, but about one magnetic run in fifty ended in another state."}, "notes": ["A learned potential took the relaxation's first steps, and DFT finished it. No distortion of lower symmetry was looked for, except any that an order of spins or orbitals brings, so the crystal may be unstable against one.", "The hull is built from a list of measured and predicted phases of these elements, in the same method. Most of those were relaxed by a learned potential and then loosely by DFT, which in a few left the potential's cell as it was.", "The formation energy leaves out zero-point energy, which matters with so much hydrogen.", "A label such as Cs1 counts that element's sites, in the structure's order.", "The formation energy is relative to bcc Cs, hcp Mg and H₂ molecules.", "Our list of phases has no other structure of this formula, so none was compared.", "The gap in r²SCAN is typically 20 to 30% too narrow, by our tests."], "values": {"formation_energy_eV_per_atom": -0.318, "energy_above_hull_meV_per_atom": 0, "cohesive_energy_eV_per_atom": 2.03, "band_gap_eV": 2.97, "gap_is_direct": true, "least_direct_gap_eV": 2.97, "density_g_per_cm3": 3.21, "volume_Å3_per_atom": 24.6, "magnetic_order": "none", "dimensions_of_bonding": 3, "is_polar": false, "nearest_neighbours_Å": {"Mg–H": 1.85, "Cs–H": 3.06}, "neighbours": {"Cs1": "10 H (2 at 3.19 and 8 at 3.47 Å)", "Cs2": "8 H (2 at 3.06, 2 at 3.10 and 4 at 3.31 Å)", "Mg": "4 H at 1.85 Å [MgH₄ tetrahedron]", "H1": "6 Cs (4 at 3.06 and 2 at 3.19 Å)", "H2": "1 Mg at 1.85 Å and 5 Cs (1 at 3.10, 2 at 3.31 and 2 at 3.47 Å)"}, "shortest_distances_of_other_pairs_Å": {"Cs–Mg": 3.83}, "lowest_mixture_of_other_formulas": [{"formula": "Cs4Mg3H10", "space_group": "Cmce", "share_of_atoms": 0.63, "formation_energy_eV_per_atom": -0.346, "structure_is_from": "the Materials Project"}, {"formula": "CsH", "space_group": "Fm-3m", "share_of_atoms": 0.37, "formation_energy_eV_per_atom": -0.26, "structure_is_from": "the Materials Project"}], "energy_above_that_mixture_meV_per_atom": -4}, "measured": ["Measured at an unlisted temperature: a = 8.402 Å and c = 12.695 Å (Journal of Alloys and Compounds 302, 12, 2000; COD 1520851). That crystal had deuterium in place of hydrogen. The relaxed volume is 1.2% smaller. In the measured cell, the relaxed fractional coordinates put every atom within 0.05 Å of its measured place.", "Measured: volume 24.90 Å³/atom (diffraction)."], "structure": {"cell": {"a": 8.327, "c": 12.77}, "sites": [["Cs", "4a", 0, 0, 0.25], ["Cs", "8h", 0.1792, 0.6792, 0], ["Mg", "4b", 0, 0.5, 0.25], ["H", "4c", 0, 0, 0], ["H", "16l", 0.1256, 0.6256, 0.3373]], "relaxed_in": "r²SCAN", "before_relaxation": {"source": "a measured one, of the deuterated compound, from the Crystallography Open Database", "space_group": "I4/mcm", "cell": {"a": 8.402, "c": 12.695}, "sites": [["Cs", "4a", 0, 0, 0.25], ["Cs", "8h", 0.1828, 0.6828, 0], ["Mg", "4b", 0, 0.5, 0.25], ["H", "4c", 0, 0, 0], ["H", "16l", 0.124, 0.624, 0.3375]]}}, "notes_on_the_results": {"notes": ["The relaxed crystal is itself among the listed phases, one from the Materials Project, and the Materials Project or the COD lists a sample in its space group.", "No moments survive from a start with parallel spins.", "The band gap is direct, at Γ."]}, "run_times": {"relaxation_and_ground_state": ["r²SCAN single point, 2 runs (18 atoms): 13 s (5×5×5 k-mesh) and 18 s (3×3×3 k-mesh, spin-polarised) on 4 vCPUs (AMD EPYC).", "r²SCAN relaxation (18 atoms, 3×3×3 k-mesh, 4 steps): 10 s on 4 vCPUs (AMD EPYC).", "r²SCAN single point with band energies (18 atoms, 3×3×3 k-mesh, bands at 37 k-points): 8 s on 16 vCPUs (AMD EPYC).", "r²SCAN single point with band energies (18 atoms, 3×3×3 k-mesh, bands at 3 k-points): 10 s on 4 vCPUs (AMD EPYC).", "Together these used 5.5 vCPU-minutes."]}}